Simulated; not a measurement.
{"formula": "LaV3O9", "space_group": "P2_1/m", "property": "point defect", "of": {"defect": "interstitial O"}, "method": {"name": "HSE06 supercell at one k-point, with the atoms held where r²SCAN left them after a search in PBEsol, and corrected for its size", "program": "VASP 6.6.1, with our DFT code for the band gap and the permittivities, and pydefect 0.10.1 for the correction", "known_error": "This sort of defect wasn't checked systematically, but donors' levels deeper than 0.1 eV were 0.3 eV from measured ones on average, and anion vacancies' 0.5 eV."}, "notes": ["Charges from +2 to −2 were calculated, in a supercell of 78 atoms whose images lie 9.5 Å apart. There, at one mean-value k-point, away from Γ, VASP relaxed 16 defect structures with PBEsol, and then, with r²SCAN, the best at each charge that the defect held. A relaxation stops, often at its first step in the second functional, once it is predicted to gain under 4 meV more in the first or 8 meV in the second, and that gain is counted. One that runs out of steps may have up to 50 meV left. The size correction (after Kumagai and Oba) uses a static permittivity of 10 to 20 by axis.", "Only its likeliest places were calculated, so a lower one may have been missed. Only the nearest neighbours are listed, so longer bonds may be left out.", "In such a compound of V, HSE06's gap may be too wide as well as too narrow, and the levels' depths err with it.", "The remaining notes are on the crystal's structure and ground state.", "In our tests on thirteen oxides of pentavalent V, the gap in r²SCAN was from 13% narrower than the measured one to 30% wider, and more often wider."], "caution": "Some of these results are doubtful; see the notes after them.", "structure": {"cell": {"a": 4.974, "b": 9.489, "c": 7.44, "beta": 100.25}, "sites": [["La", "2e", 0.0784, 0.25, 0.0009], ["V", "2e", 0.7358, 0.25, 0.3487], ["V", "4f", 0.4441, 0.5725, 0.3011], ["O", "2e", 0.0654, 0.25, 0.3532], ["O", "2e", 0.6141, 0.25, 0.125], ["O", "2e", 0.7165, 0.25, 0.723], ["O", "4f", 0.2227, 0.0089, 0.1442], ["O", "4f", 0.2817, 0.1096, 0.7815], ["O", "4f", 0.3883, 0.5926, 0.5598]], "relaxed_in": "r²SCAN", "starting_structure": "a calculated one from the Materials Project"}, "values": {"host_band_gap_eV": 4.2, "stable_charges": [2, 0, -2], "further_charges_may_be_stable": true, "transition_levels": [{"charges": "+2/0", "above_valence_band_eV": 1.19, "below_conduction_band_eV": 3.01}, {"charges": "0/-2", "above_valence_band_eV": 3.17, "below_conduction_band_eV": 1.03}]}, "ground_state": {"method": "r²SCAN", "program": "our DFT code", "energy_above_hull_meV_per_atom": 14, "magnetic_order": "none"}, "notes_on_the_results": {"notes": ["VASP then ran HSE06 on five of the defect's structures and on the perfect cell, with the atoms held. Those are the states that were stable in r²SCAN or might become so, and the hybrid hasn't tested any other charge. The valence-band top is the perfect cell's highest level, moved by r²SCAN's step from its k-point to the true top, and the gap of 4.2 eV is HSE06's by our DFT code.", "As the Fermi level rises through the gap, the defect's charge goes from +2 to 0, then −2. (+2/0) lies 1.19 eV above the valence-band top and 3.01 eV below the conduction-band bottom. It takes more than one electron at once (negative U), and there the charge +1 lies 0.16 eV higher. (0/−2) lies 3.17 eV above the valence-band top and 1.03 eV below the conduction-band bottom. It takes more than one electron at once, but there the charge −1 lies 0.07 eV higher, so near that a negative U isn't shown.", "Counting from the valence-band top, the study from r²SCAN's energies, in the same gap, has (+2/0) at 1.07 eV; (0/−2) at 2.94 eV.", "At a charge of −2, it has 1 V at 1.67 Å, and one O atom has moved 0.8 Å away from it. At a charge of 0, it has 1 O at 1.48 Å. At a charge of +2, it has 2 O at 1.44 Å.", "At a charge of +1, HSE06 leaves a force of 1.5 eV/Å, net of any in the perfect cell, on an atom of a localised state that misses being stable by 0.16 eV, so that state might gain up to some tenths of an eV by relaxing."]}, "run_times": {"this_property": ["Our DFT code, r²SCAN single point (26 atoms, 24 k-points): 10 s on 4 vCPUs (AMD EPYC).", "Our DFT code, HSE06 single point with band energies (26 atoms, 24 k-points, bands at 3 k-points): 2.2 min on 16 vCPUs (AMD EPYC).", "Our DFT code, r²SCAN single point with band energies (26 atoms, 63 k-points, bands at 4 k-points): 9 s on 16 vCPUs (AMD EPYC).", "Our DFT code, r²SCAN DFPT Γ-point phonons, permittivity and Born charges with their ground state (26 atoms, 48 k-points, further k-points of its own for the field's response): 98 s on 16 vCPUs (AMD EPYC).", "pydefect, finite-size charge corrections, 19 runs: 2 to 3 s each on 4 vCPUs (AMD EPYC), summing to 48 s.", "Its runs, timed or not, include those on the perfect crystal, and the semilocal search for the defect's structures."]}}